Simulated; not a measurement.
{"formula": "IrSbSe", "space_group": "P2_1/c", "property": "Mössbauer parameters", "of": {"nucleus": "193Ir"}, "method": {"name": "r²SCAN", "program": "dft", "known_error": "These runs use's own PAW data, which differ from the ground state's."}, "notes": ["Spin–orbit coupling is left out, which can move the gradients at and beside Ir and Sb. In our tests it moved some heavy elements' by next to nothing, and Bi's in Bi₂Se₃ by over half.", "Where the asymmetry is near 1, the signs and Vzz's axis say little."], "caution": "The crystal's structure or ground state is in some doubt; see the notes after the results.", "values": {"sites": {"Ir": {"isomer_shift_mm_per_s": -0.55, "quadrupole_splitting_mm_per_s": 1.05, "Vzz_1e21_V_per_m2": 5.95, "asymmetry": 0.96, "Vzz_axis": "at 79° to its shortest bond (to Se)"}}}, "structure": {"cell": {"a": 6.442, "b": 6.227, "c": 6.439, "beta": 104.08}, "sites": [["Ir", "4e", 0.2437, 0.0035, 0.2463], ["Sb", "4e", 0.357, 0.6278, 0.1413], ["Se", "4e", 0.1437, 0.1264, 0.8529]], "relaxed_in": "r²SCAN", "starting_structure": "a calculated one from the Alexandria database"}, "ground_state": {"method": "r²SCAN", "program": "dft", "energy_above_hull_meV_per_atom": 21, "magnetic_order": "none"}, "notes_on_the_results": {"notes": ["The parameters are for atoms at rest. Velocities are for the γ ray of 73 keV. The splitting has the sign of eQVzz, for the ground level's tabulated quadrupole moment Q of +751 mb (Stone, IAEA, INDC(NDS)-0833, 2021).", "By Löwdin's projections in the DFT code, Ir's d orbitals hold 8.09 electrons, and dxy + dx²−y² − (dxz + dyz)/2 − dz² is −0.04, with z along the axis of Vzz. These counts move charge from anions to cations, so they compare only between sites with like neighbours, and to about 0.03 electron. A positive imbalance makes Vzz more positive, but uneven p orbitals, which aren't counted, often outweigh it.", "The isomer shift is against Ir metal, from the density at the nucleus by a straight line that is fitted to the measured shifts of 7 sites. So few sites make the known error itself unsure, and five of them are complex ions, which we calculated in salts of our own choice.", "The remaining notes are on the crystal's structure and ground state.", "The crystal lies 21 meV per atom above another structure of this formula, one built by analogy with a form of IrSbS, in space group Pca2_1.", "Another structure of this formula, one from the Materials Project in space group P2_13, lies 19 meV per atom below the crystal.", "In r²SCAN, a gap as narrow as this crystal's is often half the real one, or less."]}, "run_times": {"this_property": ["r²SCAN single point with electric field gradients (12 atoms, 150 k-points): 55 s on 4 vCPUs (Intel Xeon).", "r²SCAN single point (12 atoms, 150 k-points): 30 s on 4 vCPUs (AMD EPYC).", "Together these used 5.7 vCPU-minutes."]}}